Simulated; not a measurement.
{"formula": "BaCr(PO4)2", "space_group": "C2/m", "property": "infrared spectrum", "method": {"name": "PBEsol+U (U = 2.8 eV on Cr), from the harmonic vibrations at Γ and the Born charges", "program": "dft", "known_error": "In our tests of r²SCAN on 200 measured infrared and Raman lines of 41 crystals, half of the frequencies were within 1.6% and nine in ten within 7%, soft ones worst, but no intensity was compared with a measurement; none of those tests was on a magnet or was in PBEsol+U."}, "notes": ["By symmetry, the optical modes are 9Ag + 6Bg, seen in Raman spectra alone; and 7Au + 11Bu, seen in infrared spectra alone.", "Only a few kinds of bond are examined in naming a mode's motion, so it may also stretch others.", "The lines are at their harmonic, transverse frequencies. Stability away from Γ wasn't calculated. Intensities are areas, averaged over directions and for a mole of the formula as it's written. A relative one has the largest as 100, and is null where symmetry forbids the line. Brackets give the direction of the field that is absorbed. Only the main shares of the kinetic energy are given.", "The remaining notes are on the crystal's structure and ground state.", "r²SCAN+U can choose the wrong magnetic order, or give one to a crystal that really has none."], "caution": "The crystal's structure or ground state is in some doubt; see the notes after the results.", "values": {"infrared_active_lines": 18, "strongest_line_cm-1": null}, "structure": {"cell": {"a": 7.968, "b": 5.172, "c": 7.744, "beta": 95.67}, "sites": [["Ba", "2a", 0, 0, 0], ["Cr", "2c", 0, 0, 0.5], ["P", "4i", 0.373, 0, 0.7012], ["O", "4i", 0.2302, 0, 0.5504], ["O", "4i", 0.3167, 0, 0.8822], ["O", "8j", 0.0194, 0.2556, 0.3201]], "relaxed_in": "r²SCAN+U (U = 1 eV on Cr)", "starting_structure": "a calculated one, made by putting other elements into a structure from the Materials Project or the Crystallography Open Database and relaxing it with the learned potential PET-OMat"}, "ground_state": {"method": "r²SCAN+U", "program": "dft", "energy_above_hull_meV_per_atom": 7, "magnetic_order": "ferromagnetic", "kind_of_order_is_decided_in_this_method": false}, "notes_on_the_results": {"notes": ["In r²SCAN+U the gap is under 0.3 eV, so the crystal was relaxed again in PBEsol+U, with a U of 2.8 eV on Cr. These results are for that crystal, and the structure that is given is the one from which it began. The new cell is 0.7% smaller, and its gap on the k-mesh is 0.08 eV. In PBEsol+U the gap is only 0.08 eV, under our limit of 0.1 eV, below which the response to a field may not be converged. So the spectrum's numbers are only as calculated, and none but the number of lines counts as a value.", "The Born charges, as means over directions and each element's atoms, are 2.93 for Ba, 5.05 for Cr, 4.45 for P and −2.11 for O. A line's dipole needn't follow from the mean Born charges, since their principal values run from 2.42 to 3.85 for Ba, from 3.19 to 6.94 for Cr, from 2.92 to 5.72 for P and from −5.00 to −0.68 for O.", "The remaining notes are on the crystal's structure and ground state.", "The magnetic order is undecided, since the lowest states are too close to rank with confidence.", "In our tests on oxides of tetravalent or pentavalent Cr, so narrow a gap in r²SCAN with a U was typically a quarter of HSE06's. So it may be several times too narrow, though the only one that we could set against measurement was too wide."]}, "run_times": {"this_property": ["PBEsol+U single point, 8 runs (12 atoms, spin-polarised): from 7 s (36 k-points, light settings) to 16 s (64 k-points) on 4 vCPUs (AMD EPYC), summing to 86 s.", "PBEsol+U single point (12 atoms, 605 k-points, spin-polarised): 22 s on 16 vCPUs (AMD EPYC).", "PBEsol+U search for the lowest filling of the orbitals, 2 runs (12 atoms, 18 k-points, spin-polarised, light settings): 6 to 34 s each on 4 vCPUs (AMD EPYC).", "PBEsol+U relaxation (12 atoms, 256 k-points, spin-polarised, 7 steps): 28 s on 16 vCPUs (AMD EPYC).", "PBEsol+U single point with band energies, 3 runs (12 atoms, 605 k-points, spin-polarised): from 19 s (bands at 30 k-points) to 31 s (bands at 394 k-points) on 16 vCPUs (AMD EPYC), summing to 71 s.", "PBEsol+U DFPT Γ-point phonons, permittivity and Born charges with their ground state (12 atoms, 256 k-points, 720-point k-mesh for the density and further k-points of its own for the field's response, spin-polarised): 5.7 min on 16 vCPUs (AMD EPYC).", "Together these used 2.2 vCPU-hours."]}}